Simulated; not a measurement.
{"formula": "Y2FeNiC", "space_group": "P4/mmm", "property": "band gap", "method": {"name": "HSE06, without phonons or spin–orbit coupling", "program": "dft", "known_error": "In our tests HSE06 closed several narrow gaps, of up to 0.3 eV, and an optical one of 0.75 eV. A zero can also be false where the real crystal has a lower symmetry."}, "notes": ["The remaining notes are on the crystal's structure and ground state.", "r²SCAN puts the magnetic metals Cr, Fe and Co too low in energy beside many of their compounds, so one that has been made can seem unstable, most of all where that element is among its competing phases.", "r²SCAN can give a metal moments that are too large, or that the real one lacks, and can choose the wrong order."], "values": {"band_gap_eV": 0.0}, "structure": {"cell": {"a": 4.91, "c": 3.657}, "sites": [["Y", "2e", 0, 0.5, 0.5], ["Fe", "1a", 0, 0, 0], ["Ni", "1c", 0.5, 0.5, 0], ["C", "1b", 0, 0, 0.5]], "relaxed_in": "r²SCAN", "starting_structure": "a calculated one from the Alexandria database"}, "ground_state": {"method": "r²SCAN", "program": "dft", "energy_above_hull_meV_per_atom": 107, "band_gap_eV": 0.0, "magnetic_order": "antiferromagnetic"}, "run_times": {"this_property": ["HSE06 single point with band energies (10 atoms, 108 k-points, bands at 11 k-points, spin-polarised): 89 s on 16 vCPUs (Intel Xeon).", "HSE06 single point (10 atoms, 108 k-points, spin-polarised): 2.3 min on 16 vCPUs (Intel Xeon).", "Together these used 61 vCPU-minutes."]}}